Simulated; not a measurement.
{"formula": "K3Ca2RhO6", "space_group": "C2/m", "property": "magnetic ground state among collinear orders", "method": {"name": "r²SCAN", "program": "dft", "known_error": "On insulators without a U in our tests, it told rightly whether a magnet has a net moment or is an antiferromagnet in 124 of 135, missed measured ordered moments by 0.4 μB on average, and gave an order to 9 of 22 that really have none. Its competing phases and elements may have used any of our builds. Put on one zero, their energies agreed within 0.13 meV per atom in nine of ten, but about one magnetic run in fifty ended in another state."}, "notes": ["The moments are spins alone, and a site's is that within a sphere whose radius is about 0.4 of its atom's shortest bond. That holds only a third to three quarters of a 4d or 5d ion's spin.", "A label such as O1 counts that element's sites, in the structure's order."], "caution": "Some of these results are doubtful; see the notes after them.", "structure": {"cell": {"a": 5.758, "b": 10.049, "c": 6.355, "beta": 107.54}, "sites": [["K", "2a", 0, 0, 0], ["K", "4g", 0, 0.3312, 0], ["Ca", "4h", 0, 0.1686, 0.5], ["Rh", "2d", 0, 0.5, 0.5], ["O", "4i", 0.2795, 0, 0.6815], ["O", "8j", 0.2101, 0.3528, 0.6877]], "relaxed_in": "r²SCAN", "starting_structure": "a calculated one from the Alexandria database"}, "values": {"magnetic_order": "antiferromagnetic", "kind_of_order_is_decided_in_this_method": true, "net_moment_μB_per_formula_unit": 0.0, "site_moments_μB": {"Rh": [0.98, -0.98], "O1": [0.2, -0.2], "O2": [0.07, -0.07]}, "list_of_orders": [{"order": "the ground state's order (spins opposed in none of the Rh–Rh pairs at 5.76 Å, none at 5.79 Å and all at 6.36 Å)", "energy_meV_per_magnetic_atom": -1.5}, {"order": "parallel spins", "energy_meV_per_magnetic_atom": 0}, {"order": "spins opposed in all of the Rh–Rh pairs at 5.76 Å, half at 5.79 Å and all at 6.36 Å", "energy_meV_per_magnetic_atom": 3.0}, {"order": "spins opposed in all of the Rh–Rh pairs at 5.76 Å, half at 5.79 Å and half at 6.36 Å", "energy_meV_per_magnetic_atom": 3.9}]}, "ground_state": {"method": "r²SCAN", "program": "dft", "energy_above_hull_meV_per_atom": 5}, "notes_on_the_results": {"notes": ["By their coarse meshes of k-points, the list's energies can be several meV off.", "Spins are parallel out to 5.79 Å, and opposed in all of the Rh–Rh pairs at 6.36 Å and in all at 7.18 Å. The spins form alternating (001) layers, 6.1 Å apart.", "This is the lowest state found from eight collinear starts. The list's distances and energies, per Rh, are from rougher runs with fewer k-points, on the structure relaxed from parallel spins. With the full k-points, and relaxed only where that promised a gain, this state lies 1.5 meV per Rh below parallel spins. Relaxing this order promised next to no gain, so its structure is the one to which the parallel start relaxed. The list leaves out further states, from +4.8 up.", "Without a U, the gap in r²SCAN of a compound with moments on an open d shell can be several times too narrow.", "The ground state leaves out spin–orbit coupling, which is strong on Rh, and can change or remove the moments, and with them the order and any gap."]}}